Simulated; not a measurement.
{"formula": "Fe2VGe", "space_group": "Fm-3m", "property": "magnetic ground state among collinear orders", "method": {"name": "r²SCAN", "program": "dft", "known_error": "On metals of V to Ni other than oxides and halides in our tests, it told rightly whether a magnet has a net moment or is an antiferromagnet in 82 of 96, made strong magnets' net moments 14% too large on average, and gave moments to 13 of 22 that have no magnetic order. Its competing phases and elements may have used any of our builds. Put on one zero, their energies agreed within 0.13 meV per atom in nine of ten, but about one magnetic run in fifty ended in another state."}, "notes": ["The moments are spins alone, and a site's is that within a sphere whose radius is about 0.4 of its atom's shortest bond.", "r²SCAN puts the magnetic metals Cr, Fe and Co too low in energy beside many of their compounds, so one that has been made can seem unstable, most of all where that element is among its competing phases.", "Plain r²SCAN's moments in the antiferromagnetic metals that we tested were about right where the measured ones are large, but 1 to 2 μB too high where those are about 2 μB or less. Plain r²SCAN also gives moments, small or large, to many metals that have no magnetic order."], "caution": "Some of these results are doubtful; see the notes after them.", "structure": {"cell": {"a": 5.75}, "sites": [["Fe", "8c", 0.25, 0.25, 0.25], ["V", "4a", 0, 0, 0], ["Ge", "4b", 0.5, 0.5, 0.5]], "relaxed_in": "r²SCAN", "starting_structure": "a calculated one from the Open Quantum Materials Database"}, "values": {"magnetic_order": "antiferromagnetic", "kind_of_order_is_decided_in_this_method": true, "net_moment_μB_per_formula_unit": 0.0, "site_moments_μB": {"Fe": [1.81, -1.81]}, "list_of_orders": [{"order": "the ground state's order (spins opposed in 1/3 of the Fe–Fe pairs at 2.90 Å)", "energy_meV_per_magnetic_atom": -129}, {"order": "spins opposed in half of the Fe–Fe pairs at 2.90 Å", "energy_meV_per_magnetic_atom": -88}, {"order": "spins opposed in 2/3 of the Fe–Fe pairs at 2.90 Å", "energy_meV_per_magnetic_atom": -5.0}, {"order": "Fe opposed to V (spins opposed in all of the Fe–V pairs at 2.51 Å and none of the Fe–Fe pairs at 2.90 Å) (1.0 μB on V)", "energy_meV_per_magnetic_atom": 0}]}, "ground_state": {"method": "r²SCAN", "program": "dft", "energy_above_hull_meV_per_atom": 62}, "notes_on_the_results": {"notes": ["By their coarse meshes of k-points, the list's energies can be several meV off.", "Spins are opposed in 1/3 of the Fe–Fe pairs at 2.87 Å and in 2/3 at 4.07 Å. The spins form alternating (100) layers, 2.9 Å apart.", "This is the lowest state found from 14 collinear starts. The list's distances and energies, per Fe, are from rougher runs with fewer k-points, on the structure relaxed from parallel spins. With the two compared states relaxed and with the full k-points, this state lies 146 meV per Fe below the state that parallel spins led to. Some spins of a parallel start turned over by themselves, so there is no relaxed parallel state to compare with. The list leaves out further states, from +6.9 up.", "In its magnetic order, a distortion strains the crystal by up to 2.6%, which is averaged out in the structure that is given."]}}